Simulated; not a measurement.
{"formula": "LuCo3B2", "space_group": "P6/mmm", "property": "sound speeds, the Debye temperature, and rough estimates of the thermal conductivity", "method": {"name": "Christoffel's equation for sound, starting from the crystal as relaxed in BEEF-vdW", "program": "VASP 6.6.1", "run_in": "BEEF-vdW", "by_quantity": ["Debye temperature, longitudinal speed of sound, transverse speed of sound: BEEF-vdW, from the elastic constants"], "in_general": "The elastic constants, from strained cells in the ground state's own method, give the speeds and the Debye temperature. Cahill's model gives the conductivity of a glass, and Slack's formula a rough one for the crystal, with no scattering calculated and the anharmonicity guessed from Poisson's ratio. In our test on 51 measured crystals, with r²SCAN's elastic constants, Slack's was typically off by a factor of 2.6, either way. The ground state's own program gives the stresses. Our own scripts fit the elastic constants to them, and apply the published formulas."}, "values": {"longitudinal_sound_speed_of_a_polycrystal_in_km/s": 6.29, "shear_sound_speed_of_a_polycrystal_in_km/s": 3.65, "Debye_mean_of_the_sound_speeds_in_km/s": 4.04, "highest_sound_speed_in_any_direction_in_km/s": 6.41, "lowest_sound_speed_in_any_direction_in_km/s": 3.27, "acoustic_impedance_of_a_polycrystal_in_MRayl": 60.4, "Debye_temperature_from_the_elastic_constants_in_K": 545, "least_lattice_thermal_conductivity_at_300_K_by_Cahill's_model_in_W/(m_K)": 1.28, "lattice_thermal_conductivity_at_300_K_by_Slack's_formula_in_W/(m_K)": null}, "structure": {"cell": {"a": 4.959, "c": 3.029}, "sites": [["Lu", "1a", 0, 0, 0], ["Co", "3g", 0.5, 0, 0.5], ["B", "2c", "1/3", "2/3", 0]], "relaxed_in": "BEEF-vdW", "starting_structure": "a measured one from the Crystallography Open Database"}, "notes_on_the_results": {"notes": ["Sound, from the elastic constants by VASP's BEEF-vdW: in a polycrystal 6.29 km/s lengthwise and 3.65 in shear, from a bulk modulus of 210 GPa, a shear modulus of 128 GPa and a density of 9.61 g/cm³. Its acoustic impedance is 60.4 MRayl.", "The three waves' speeds in km/s are 6.34, 3.87 and 3.76 along a; 5.82, 3.76 and 3.76 along c. Over all directions they range from 3.27 to 6.41.", "Debye temperature: 545 K, from a mean speed of 4.04 km/s, which is over the single crystal's directions and weights the slowest waves most.", "Cahill's model gives 1.28 W/(m K) at 300 K for the conductivity that its lattice would have as a glass, which is roughly the least that it could have.", "In BEEF-vdW it is a metal, whose electrons carry and scatter heat, so Slack's estimate is left out."]}, "run_times": {"this_calculation": ["The learned potential PET-OMat, finite-difference Hessian to precondition DFT's relaxation, 4 runs (6 atoms): 1 to 12 s each on 4 vCPUs (Intel Xeon), summing to 25 s.", "VASP, BEEF-vdW relaxation in a fixed cell for the elastic constants, 4 runs (6 atoms, 4,312 k-points): from 2.3 min (1 step) to 23 min (2 steps) on 16 vCPUs, summing to 41 min.", "Together these used 11 vCPU-hours."]}}